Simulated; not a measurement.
{"formula": "Y3Mg3Zn2Al", "space_group": "P-62m", "property": "electric field gradients and quadrupole couplings", "method": {"name": "r²SCAN", "program": "dft", "known_error": "In our tests on 74 crystals, 83 quadrupole couplings of various elements lay typically 10% from the measured ones, and within 25% four times in five, though small ones can be far off."}, "notes": ["The gradients are for atoms at rest. Vzz is the tensor's principal value of largest size. A coupling is the size of eQVzz/h, for the isotope's tabulated quadrupole moment Q (Stone, IAEA, INDC(NDS)-0833, 2021)."], "caution": "Some of these results are doubtful; see the notes after them.", "structure": {"cell": {"a": 7.326, "c": 4.464}, "sites": [["Y", "3f", 0.426, 0, 0], ["Mg", "3g", 0.7562, 0, 0.5], ["Zn", "2d", "1/3", "2/3", 0.5], ["Al", "1a", 0, 0, 0]], "relaxed_in": "r²SCAN", "starting_structure": "a calculated one from the Open Quantum Materials Database"}, "values": {"sites": {"Y": {"Vzz_1e21_V_per_m2": -5.58, "asymmetry": 0.83}, "Mg": {"Vzz_1e21_V_per_m2": 0.17, "asymmetry": 0.64, "isotope": "25Mg", "quadrupole_coupling_size_MHz": 0.798, "highest_NQR_line_MHz": 0.224}, "Zn": {"Vzz_1e21_V_per_m2": -3.01, "asymmetry": 0.0, "isotope": "67Zn", "quadrupole_coupling_size_MHz": 8.87, "highest_NQR_line_MHz": 2.66}, "Al": {"Vzz_1e21_V_per_m2": -0.86, "asymmetry": 0.0, "Vzz_axis": "along c", "isotope": "27Al", "quadrupole_coupling_size_MHz": 3.05, "highest_NQR_line_MHz": 0.915}}}, "ground_state": {"method": "r²SCAN", "program": "dft", "energy_above_hull_meV_per_atom": 39, "magnetic_order": "none"}, "notes_on_the_results": {"notes": ["By Löwdin's projections, Al's p orbital along the axis of Vzz holds 1.25 electrons, and the two across it 1.10 each on average. These counts move charge from anions to cations, so they compare only between sites with like neighbours, and to about 0.03 electron. In our tests an imbalance of under 0.2 electron followed the gradient poorly.", "At Y, Mg and Zn, a coarser mesh of k-points may change the gradient by up to a quarter, or by 0.04 × 10²¹ V/m² where it is small.", "Where the asymmetry is near 1, Vzz's sign and axis say little."]}, "run_times": {"this_property": ["r²SCAN single point with electric field gradients (9 atoms, 2,178 k-points): 14 s on 16 vCPUs (AMD EPYC).", "r²SCAN single point with electric field gradients (9 atoms, 1,134 k-points): 23 s on 4 vCPUs (AMD EPYC).", "r²SCAN single point (9 atoms, 539 k-points): 19 s on 4 vCPUs (AMD EPYC).", "Together these used 6.5 vCPU-minutes."]}}